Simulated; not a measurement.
{"film": "amorphous La₂Hf₂O₇", "guest": "Al", "method": "Plane-wave PAW DFT in our DFT code, at Γ, in fixed periodic cells with one added atom of the guest. Many starts were proposed by a learned potential, and r²SCAN found every structure here, with a cutoff of 330 eV, coarse grids and a held total spin. Energies are single points at those structures, with a free spin and the program's search for lower electronic states, in r²SCAN, r²SCAN+rVV10 and PBEsol at 570 eV, and in HSE06 and DD-PBE0 at 510 eV. (The cutoffs are smooth, and the program's warnings quote their upper ends, 10% higher.) Another method may prefer another site, spin or path than r²SCAN's. DD-PBE0 is PBE0 with 1/ε∞ of exact exchange, here 0.24. A full shell with a wide gap was tested for a magnetic state only in r²SCAN. There is no spin–orbit coupling, and no thermal or zero-point term. A cell's highest filled and lowest empty Kohn–Sham levels are given where they lie at the guest, shifted for its images, which can put them outside the gap.", "cells": "The film is modelled by 6 periodic cells, with no surface, which were chosen from 8 for a low energy and a wide gap. First the learned potential PET-MAD-S 1.6 quenched them from the melt at a median rate of about 80 K/ps, with springs to keep hot anions from pairing. r²SCAN, in an earlier build of our DFT code, then aged each by keeping whichever of over 100 local disturbances lowered it, and r²SCAN+rVV10 relaxed it to zero stress. This record uses 2 of them.", "check_against_measurements": "We found no measured energy of solution or charge level to check these against. Ten ions' bonds in silica, two silicate glasses and As₂Se₃ were a mean of 3.7% from those in X-ray absorption, and mostly too long, which missed our mark of 3%. The measured ions have compensating charges nearby, which these lack, and six are in a glass of another composition.", "known_errors": "Cells scatter by a median 0.14 eV, and in 10 trials another seed's first search moved the stablest energy by a mean of 0.15 eV (each about 6% of a typical one), and at worst by 0.65 eV. In cells four times as large, 9 energies at charge +1 moved by a mean of 0.02 eV (about 1%), 16 at +2 by 0.10 eV (2%), and 10 at higher charges by 0.25 eV (5%), and at worst by 0.53 eV. About a tenth of charged sites have a potential that is centred away from the guest, and can be further off. VASP's r²SCAN, at the same structures, differed from 21 energies of solution by a mean of 0.04 eV (1.5%). A search twice as hard found a site over 0.1 eV lower for 16 of 81 charges, and ended that much higher for 3. Real films have rarer and deeper sites, and other defects, than a few small cells do, and their density may differ.", "film_alone": {"atoms_in_a_cell": {"Hf": 20, "La": 20, "O": 70}, "density_g_per_cm3": 7.73, "r²SCAN_permittivity_at_Γ_as_a_median_of_three_cells": {"static": 21.91, "optical": 4.13}, "gap_at_Γ_eV": {"r²SCAN": 4.1, "r²SCAN+rVV10": 4.03, "PBEsol": 3.6, "HSE06": 5.19, "DD-PBE0": 5.84}}, "definitions": "An energy of solution is that of moving one atom from its own crystal (fcc Al, relaxed in each semilocal method on a dense mesh), or from the vacuum, to the lowest site found in a cell. Any electrons go to or from the middle of that method's gap. A real contact sets another Fermi level, and each eV higher adds the charge × 1 eV, so a negative energy needn't mean that the metal dissolves. A charge is the whole cell's, and needn't be the guest's oxidation state. Its images are corrected by Kumagai and Oba's scheme. Charges from 0 to +3 were tried. A learned potential relaxed over 100 starts in a cell, in its voids and its bonds, and at each charge r²SCAN relaxed the lowest few and some others. In cell 1 r²SCAN also started from low sites found there for Ir and Ru. In cell 2 r²SCAN also started from low sites found there for Mo, Ru and Co. The guest replaces no atom, so a slow reaction with the film could end lower. A charge has values only if r²SCAN leaves no loose electron, hole or spin in the film in at least half of the cells, though the film's own bonds may take up or give a pair of electrons. A level under 0 or over the gap lies in a band. Two of the film's atoms count as bonded up to 0.33 Å over their covalent radii's sum, unless both are Si, Ge, B or P and they share two or more N, O or C neighbours. A bond is listed as broken or made only if their distance also changes by over 0.5 Å, and a metal's contacts with metals, Si or Ge aren't listed.", "stablest_charge_at_mid-gap": {"r²SCAN": "+3", "r²SCAN+rVV10": "+3", "PBEsol": "+3", "HSE06": "+3", "DD-PBE0": "+3"}, "its_mean_energy_of_solution_eV": {"from_its_crystal": {"r²SCAN": -3.54, "r²SCAN+rVV10": -3.77, "PBEsol": -3.14}, "from_the_free_atom": {"r²SCAN": -7.13, "r²SCAN+rVV10": -7.5, "PBEsol": -6.95, "HSE06": -7.36, "DD-PBE0": -7.37}}, "references'_moments_μB": {"the_free_atom": 1.0}, "mean_charge_levels_over_the_valence_edge_eV": {"r²SCAN": {"+3/+1": 3.47}, "r²SCAN+rVV10": {"+3/+1": 3.44}, "PBEsol": {"+3/+1": 3.06}, "HSE06": {"+3/+1": 4.19}, "DD-PBE0": {"+3/+1": 4.51}}, "methods_agree_on": {"the_stablest_charge": true, "the_sign_from_its_crystal": true, "the_sign_from_the_free_atom": true}, "by_charge": {"+1": {"mean_from_its_crystal_eV": {"r²SCAN": -0.71, "r²SCAN+rVV10": -0.92, "PBEsol": -0.61}, "mean_from_the_free_atom_eV": {"r²SCAN": -4.3, "r²SCAN+rVV10": -4.66, "PBEsol": -4.42, "HSE06": -4.17, "DD-PBE0": -4.19}, "r²SCAN_lowest_sites": {"cell 1": {"from_its_crystal_eV": -0.82, "charge_correction_in_that_eV": 0.08, "film's_bonds_changed": {"broken": {"Hf–O": 1, "La–O": 1}, "made": {"La–O": 3}}, "neighbours_Å": "O 1.72, O 1.75, O 1.77, O 1.78", "guest's_Bader_charge_e": 2.55, "cell's_moment_μB": 0, "atoms_within_3.6_Å_of_the_guest_xyz": "O -1.66 0.47 0.06; O 1.19 1.27 0.20; O 0.63 -0.94 1.36; O -0.02 -1.05 -1.44; Hf 2.49 0.21 1.66; La 1.50 -2.63 -0.48; La -0.37 3.20 0.27; La -2.36 -0.78 -2.18; La -0.91 -1.72 3.02"}, "cell 2": {"from_its_crystal_eV": -0.6, "film's_bonds_changed": {"broken": {"Hf–O": 2, "La–O": 18}, "made": {"Hf–O": 1, "La–O": 18}}, "neighbours_Å": "O 1.81, O 1.82, O 1.86, Hf 3.11, La 3.43", "guest's_Bader_charge_e": 1.54, "cell's_moment_μB": 0, "highest_filled_level": {"over_the_film's_valence_edge_eV": 2.33, "share_on_the_guest": 0.31}, "atoms_within_3.6_Å_of_the_guest_xyz": "O -1.80 -0.17 0.01; O 0.52 0.75 1.57; O 0.60 1.23 -1.26; O 2.68 -0.47 -0.36; Hf 0.89 -1.12 2.44; Hf 1.71 -2.55 -0.52; Hf 2.25 0.18 -2.21; O -1.11 -1.62 2.50; O 1.33 -1.75 -2.42; Hf -2.80 -0.46 1.81; O -1.42 0.51 -3.04; La -1.05 -1.97 -2.61; Hf -0.97 2.39 -2.28; O -0.20 -3.43 -0.83; O 1.49 -2.83 1.51"}}}, "+3": {"mean_from_its_crystal_eV": {"r²SCAN": -3.54, "r²SCAN+rVV10": -3.77, "PBEsol": -3.14}, "mean_from_the_free_atom_eV": {"r²SCAN": -7.13, "r²SCAN+rVV10": -7.5, "PBEsol": -6.95, "HSE06": -7.36, "DD-PBE0": -7.37}, "r²SCAN_lowest_sites": {"cell 1": {"from_its_crystal_eV": -3.93, "charge_correction_in_that_eV": 0.52, "film's_bonds_changed": {"broken": {"Hf–O": 1, "La–O": 2}, "made": {"La–O": 2}}, "neighbours_Å": "O 1.73, O 1.75, O 1.77, O 1.77", "guest's_Bader_charge_e": 2.55, "cell's_moment_μB": 0, "atoms_within_3.6_Å_of_the_guest_xyz": "O -1.63 0.55 0.06; O 1.20 1.26 0.14; O 0.64 -0.92 1.36; O -0.02 -1.05 -1.43; Hf 2.49 0.25 1.63; La 1.53 -2.60 -0.46; La -0.39 3.16 0.08; La -2.35 -0.72 -2.18; La -0.90 -1.64 3.04"}, "cell 2": {"from_its_crystal_eV": -3.15, "charge_correction_in_that_eV": 0.55, "film's_bonds_changed": {"broken": {"Hf–O": 1, "La–O": 11}, "made": {"La–O": 13}}, "neighbours_Å": "O 1.70, O 1.77, O 1.78, O 1.79", "guest's_Bader_charge_e": 2.55, "cell's_moment_μB": 0, "atoms_within_3.6_Å_of_the_guest_xyz": "O -1.24 -1.04 0.53; O -0.25 1.04 -1.41; O 0.77 1.04 1.22; O 1.31 -0.98 -0.74; La 2.18 1.48 -1.26; La 0.11 -0.86 -3.11; La 0.91 -2.99 0.90; O -3.08 1.17 -0.37; Hf -2.20 1.44 -2.19; La -2.91 0.15 1.86; O -2.32 -0.58 -2.51; Hf 2.15 0.47 2.68; O 1.33 -1.51 2.88"}}}}, "charges_with_no_value": {"0": "In r²SCAN an electron lies in the film, away from the guest, in most or all of the cells.", "+2": "In r²SCAN an electron lies in the film, away from the guest, in most or all of the cells."}, "doubts": ["Some of these results are doubtful; see the notes after them."], "notes_on_the_results": {"doubts": ["At charge +1 in cell 1, in r²SCAN, r²SCAN+rVV10, PBEsol, HSE06 and DD-PBE0, an electron lies in the film, away from the guest."]}, "run_times": ["the guest's starting places, by geometry alone, 2 runs: 12 s each on 4 vCPUs (Intel Xeon).", "relaxations with a learned potential, and not DFT, 16 runs (111 atoms): 6 to 18 s each on one shared H100.", "relaxations at each charge, in r²SCAN at the searches' cutoff, in our DFT code, 2 runs (111 atoms): 63 to 83 s each on one H100.", "relaxations at each charge, in r²SCAN at the searches' cutoff, in our DFT code, 5 runs (111 atoms): 339 to 882 s each on 4 vCPUs (AMD EPYC, AMD EPYC 9755, Intel Xeon).", "single points in r²SCAN, then r²SCAN+rVV10, then PBEsol, with the search for lower states, in our DFT code, 6 runs (110 to 111 atoms): 210 to 677 s each on 8 vCPUs (AMD EPYC 9755, Intel Xeon, Intel Xeon 6975P-C).", "single points in HSE06, then DD-PBE0, with the search for lower states, in our DFT code, 6 runs (110 to 111 atoms): 18 to 48 s each on one H100.", "relaxations of the film with the guest taken out, in r²SCAN at the searches' cutoff, in our DFT code, 3 runs (110 atoms): 399 to 894 s each on 4 vCPUs (AMD EPYC 9755).", "single points in r²SCAN, with the search for lower states, in our DFT code, 3 runs (110 atoms): 122 to 325 s each on 8 vCPUs (AMD EPYC 9755).", "the free atom in r²SCAN, in our DFT code (1 atoms): 227 s on 8 vCPUs (AMD EPYC).", "the free atom in r²SCAN+rVV10, in our DFT code (1 atoms): 298 s on 8 vCPUs (AMD EPYC).", "the free atom in PBEsol, in our DFT code (1 atoms): 52 s on 8 vCPUs (AMD EPYC).", "the free atom in HSE06, in our DFT code (1 atoms): 107 s on 8 vCPUs (AMD EPYC).", "the free atom in DD-PBE0, in our DFT code (1 atoms): 183 s on 8 vCPUs (AMD EPYC).", "the guest's own crystal, relaxed in r²SCAN, in our DFT code (1 atoms): 9 s on 8 vCPUs (AMD EPYC).", "the guest's own crystal, relaxed in r²SCAN+rVV10, in our DFT code (1 atoms): 8 s on 8 vCPUs (AMD EPYC).", "the guest's own crystal, relaxed in PBEsol, in our DFT code (1 atoms): 6 s on 8 vCPUs (AMD EPYC)."]}